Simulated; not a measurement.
{"formula": "Ag2Hg2Te3O12", "space_group": "P2_1/c", "property": "electric field gradients and quadrupole couplings", "method": {"name": "r²SCAN", "program": "dft", "known_error": "These runs use's own PAW data, which differ from the ground state's."}, "notes": ["The gradients are for atoms at rest. Vzz is the tensor's principal value of largest size. A coupling is the size of eQVzz/h, for the isotope's tabulated quadrupole moment Q (Stone, IAEA, INDC(NDS)-0833, 2021). A site's number counts its element's sites in the structure's order.", "Spin–orbit coupling is left out, which can move the gradients at and beside Hg and Te. In our tests it moved some heavy elements' by next to nothing, and Bi's in Bi₂Se₃ by over half.", "We haven't compared a gradient at Hg with measurement, so the known error doesn't cover it.", "The remaining notes are on the crystal's structure and ground state.", "r²SCAN puts Cu's and Ag's filled d levels too high, so such a compound's gap is typically 0.8 to 1.5 eV too narrow, and can close."], "caution": "Some of these results are doubtful; see the notes after them.", "structure": {"cell": {"a": 6.496, "b": 6.185, "c": 14.323, "beta": 113.15}, "sites": [["Ag", "4e", 0.1017, 0.1365, 0.2923], ["Hg", "4e", 0.2965, 0.5438, 0.1008], ["Te", "2a", 0, 0, 0], ["Te", "4e", 0.4081, 0.5951, 0.3933], ["O", "4e", -0.0025, 0.218, 0.4433], ["O", "4e", 0.1183, 0.6311, 0.4065], ["O", "4e", 0.2623, 0.0324, 0.7674], ["O", "4e", 0.2924, 0.061, 0.108], ["O", "4e", 0.3983, 0.614, 0.8513], ["O", "4e", 0.449, 0.1865, 0.9626]], "relaxed_in": "r²SCAN", "starting_structure": "a measured one from the Crystallography Open Database"}, "values": {"sites": {"Ag": {"Vzz_1e21_V_per_m2": -4.41, "asymmetry": 0.5}, "Hg": {"Vzz_1e21_V_per_m2": -50.3, "asymmetry": 0.43, "Vzz_axis": "towards a neighbouring O", "isotope": "201Hg", "quadrupole_coupling_size_MHz": 471, "highest_NQR_line_MHz": 242}, "Te1": {"Vzz_1e21_V_per_m2": -13.6, "asymmetry": 0.47}, "Te2": {"Vzz_1e21_V_per_m2": 15.1, "asymmetry": 0.6}, "O1": {"Vzz_1e21_V_per_m2": 12.8, "asymmetry": 0.87, "isotope": "17O", "quadrupole_coupling_size_MHz": 7.93, "highest_NQR_line_MHz": 2.14}, "O2": {"Vzz_1e21_V_per_m2": 13.7, "asymmetry": 0.66, "isotope": "17O", "quadrupole_coupling_size_MHz": 8.49, "highest_NQR_line_MHz": 2.38}, "O3": {"Vzz_1e21_V_per_m2": 13.1, "asymmetry": 0.11, "isotope": "17O", "quadrupole_coupling_size_MHz": 8.08, "highest_NQR_line_MHz": 2.42}, "O4": {"Vzz_1e21_V_per_m2": 14.0, "asymmetry": 0.55, "isotope": "17O", "quadrupole_coupling_size_MHz": 8.65, "highest_NQR_line_MHz": 2.47}, "O5": {"Vzz_1e21_V_per_m2": -13.5, "asymmetry": 0.85, "isotope": "17O", "quadrupole_coupling_size_MHz": 8.35, "highest_NQR_line_MHz": 2.26}, "O6": {"Vzz_1e21_V_per_m2": -11.2, "asymmetry": 0.82, "isotope": "17O", "quadrupole_coupling_size_MHz": 6.93, "highest_NQR_line_MHz": 1.89}}}, "ground_state": {"method": "r²SCAN", "program": "dft", "energy_above_hull_meV_per_atom": 0, "magnetic_order": "none"}, "notes_on_the_results": {"notes": ["Where the asymmetry is near 1, Vzz's sign and axis say little.", "The remaining notes are on the crystal's structure and ground state.", "The ground state's band edges weren't searched for again with spin–orbit coupling, so its gap with that may be too wide."]}, "run_times": {"this_property": ["r²SCAN single point with electric field gradients (38 atoms, 72 k-points): 48 s on 4 vCPUs (Intel Xeon)."]}}